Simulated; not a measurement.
{"formula": "BaO", "space_group": "Fm-3m", "property": "doping limits", "method": {"name": "r²SCAN supercells of the charged native defects, at one k-point, corrected for their size, and set against HSE06's band edges", "program": "VASP 6.6.1, with our DFT code for the band edges and the permittivity, and pydefect 0.10.1 for the correction", "known_error": "Where two crystals' limits differed by 0.75 eV or more, the one with the lower value had reached the higher measured carrier density in 26 of 26 p-type pairs, mostly against three oxides, and 36 of 47 n-type ones, and in wide gaps the limits can be too hopeful by 0.7 eV or more."}, "notes": ["The limits are from vacancies of Ba and O; interstitial Ba and O; the antisites O on Ba and Ba on O. Net charges are in brackets, with any spin. With its electrons paired, each is taken at its usual charges, or, if it has none, at growing charges of both signs, up to one that is too great for it, and beyond 4 only as far as its ions' full charges lead. Unpaired electrons are tried where one of those states has a level for them. A listed state needn't be the defect's stable one anywhere in the gap, and at a high charge may include carriers that the host traps beside it. The supercell has 54 atoms, and its images lie 11.8 Å apart. There, at one mean-value k-point, away from Γ, VASP relaxed 29 defect structures with PBEsol, and then, with r²SCAN, each defect's best at each charge that it held. A relaxation stops, often at its first step in the second functional, once it is predicted to gain under 4 meV more in the first or 8 meV in the second, and that gain is counted. One that runs out of steps may have up to 50 meV left. The size correction (after Kumagai and Oba) uses a static permittivity of 59.", "A limit is the Fermi level at which the first of these native defects costs nothing, and says nothing of whether a dopant dissolves or is shallow.", "The remaining notes are on the crystal's structure and ground state.", "The gap in r²SCAN is typically 20 to 30% too narrow, by our tests."], "caution": "Some of these results are doubtful; see the notes after them.", "structure": {"cell": {"a": 5.544}, "sites": [["Ba", "4a", 0, 0, 0], ["O", "4b", 0.5, 0.5, 0.5]], "relaxed_in": "r²SCAN", "starting_structure": "a measured one from the Crystallography Open Database"}, "values": {"host_band_gap_eV": 3.32, "p_type_limit_above_valence_band_eV": 0.24, "n_type_limit_below_conduction_band_eV": -0.81, "growth_for_these_limits": "the best for each doping"}, "ground_state": {"method": "r²SCAN", "program": "our DFT code", "energy_above_hull_meV_per_atom": 0, "magnetic_order": "none"}, "notes_on_the_results": {"notes": ["Aligned by the mean electrostatic potential, HSE06's valence-band top lies 0.71 eV below r²SCAN's, and its conduction-band bottom 0.29 eV above r²SCAN's, whose gap is 2.32 eV with the supercell's settings. The chemical potentials are bounded by the crystal's competing phases, calculated in our DFT code with r²SCAN at 0 K, and by O₂ at 1000 K and 1 bar, with free energies from CODATA and the NIST-JANAF tables. Any lower form of its own formula is ignored.", "p-type limit: 0.24 eV, counted from the valence-band top into the gap. With the Fermi level there, the O vacancy (2+) costs nothing. This is in the growth that favours p-type doping most, with chemical potentials, counted from the elements at 0 K, of −4.42 eV for Ba and −1.10 eV for O, in equilibrium with O₂ gas at 1000 K and 1 bar.", "In that growth, with the Fermi level at the valence-band top, the formation energies, in the order in which the donors would pin it, are −0.49 eV for the O vacancy (2+), 2.98 eV for Ba on O (4+), 1.81 eV for the O vacancy (+, spin 1/2), 3.77 eV for interstitial Ba (2+), 6.39 eV for Ba on O (3+, spin 1/2), 9.21 eV for Ba on O (2+, spin 1) and 11.68 eV for Ba on O (+, spin 3/2). Around the O vacancy (2+), its 6 nearest Ba (at first 2.77 Å away) move about 0.15 Å outwards.", "n-type limit: −0.81 eV, counted from the conduction-band bottom into the gap, and so inside the band. Only with the Fermi level there would the Ba vacancy (2−) cost nothing. This is in the growth that favours n-type doping most, with chemical potentials, counted from the elements at 0 K, of −0.06 eV for Ba and −5.46 eV for O, in equilibrium with solid Ba₂O from our own calculations. The limit depends on how stable solid Ba₂O really is, for which only a predicted structure was used.", "In that growth, with the Fermi level at the conduction-band bottom, the formation energies, in the order in which the acceptors would pin it, are 1.61 eV for the Ba vacancy (2−), 5.54 eV for O on Ba (4−), 2.89 eV for interstitial O (2−), 6.92 eV for O on Ba (3−, spin 1/2), 4.94 eV for Ba on O (2−), 6.61 eV for O on Ba (2−), 4.56 eV for interstitial O (−, spin 1/2), 5.33 eV for Ba on O (−, spin 1/2) and 9.82 eV for O on Ba (−, spin 1/2). Where a defect costs more at a greater charge, by these energies it never takes that charge with the Fermi level in the gap. Around the Ba vacancy (2−), its 6 nearest O (at first 2.77 Å away) move about 0.25 Å outwards.", "HSE06 often falls short in a gap this wide. DD-RSH-CAM, a hybrid whose exact exchange follows the crystal's screening in r²SCAN, puts the band edges 4.6 eV apart, by our DFT code and without spin–orbit coupling. In oxides that is often 0.5 eV or more too wide. With its edges in place of HSE06's, the same defects would give a p-type limit of 1.09 eV and an n-type limit of −0.39 eV. In our tests on four oxides and nitrides, published n-type limits lay within about 0.2 eV of DD-RSH-CAM's, and three p-type ones between the two hybrids'.", "O on Ba (2+) and O on Ba (+) are left out, since each doesn't hold that charge here, and takes electrons from the valence band or from distant atoms. Ba on O (4−) and Ba on O (3−) are left out, since each doesn't hold that charge here, and gives electrons to the conduction band or to distant atoms. Whether a defect holds a charge was tested only in PBEsol or r²SCAN, so a state that is left out might be held with the Fermi level between r²SCAN's band edge and HSE06's. Both limits lie beyond r²SCAN's own band edges, so such a state could pin the Fermi level sooner. A hole or an electron in a wide orbital that is made of a band's own states is taken to move with that band's edge from r²SCAN to HSE06. The formation energies above include that change, which is 0.71 eV for O on Ba (−, spin 1/2). Far inside a band, a charge state that wasn't calculated can form first. So may one that the defect doesn't hold at the band's edge. Such a limit can therefore be too hopeful, by up to about 1 eV."]}, "run_times": {"this_property": ["Our DFT code, r²SCAN single point (2 atoms, 6×6×6 k-mesh): 3 s on 4 vCPUs (Intel Xeon).", "Our DFT code, HSE06 single point (2 atoms, 6×6×6 k-mesh): 3 s on 16 vCPUs (AMD EPYC).", "Our DFT code, r²SCAN single point with band energies (2 atoms, 432 k-points, bands at 4 k-points): 3 s on 4 vCPUs (Intel Xeon).", "Our DFT code, r²SCAN DFPT Γ-point phonons, permittivity and Born charges with their ground state (2 atoms, 7×7×7 k-mesh, further k-points of its own for the field's response): 7 s on 4 vCPUs (Intel Xeon).", "pydefect, finite-size charge corrections, 47 runs: 1 to 3 s each on 4 vCPUs (AMD EPYC), summing to 96 s.", "Our DFT code, r²SCAN DFPT permittivity and Born charges with their ground state (2 atoms, 7×7×7 k-mesh, further k-points of its own for the field's response): 6 s on 4 vCPUs (AMD EPYC).", "Our DFT code, RPA@r²SCAN dielectric matrix at one q-point with its ground state (2 atoms, 2×2×2 k-mesh, 382 empty bands, 150 eV screening cutoff): 2 s on 4 vCPUs (AMD EPYC).", "Our DFT code, DD-RSH-CAM single point (2 atoms, 6×6×6 k-mesh): 7 s on 16 vCPUs (AMD EPYC).", "Its runs, timed or not, include those on the perfect crystal, and any on an element, but not those behind its hull of competing phases."]}}